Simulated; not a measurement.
{"material": "amorphous Ge₁O₁.₇₁N₀.₁₉ on GaN", "family": "amorphous insulators on GaN and silicon carbide", "design": {"channel": "GaN", "host": "Ge", "guest": null, "share": 0.5, "nitrogen": 0.1}, "what": "one cell of amorphous Ge₁O₁.₇₁N₀.₁₉", "formula": "Ge40N8O68", "method": "Quenched from the melt with the learned potential PET-MAD, which also gave the vibrations, and relaxed with its cell in r²SCAN (our DFT code). The gap with vibrations is from one snapshot, so its difference from the gap at rest is noisy. A gap is at Γ. It passes over one filled level for every 20 anions, and up to as many empty ones that are spread over fewer than ten atoms. The optical permittivity is from r²SCAN in VASP.", "check_against_measurements": {"summary": "Barriers for holes were compared with 18 photoemission values from three groups, mostly of simple oxides on GaN. A change of insulator within one group's values was 0.63 eV off, against 1.03 eV for predicting no change, but among the metal oxides alone it was hardly better than predicting no change. Barriers for electrons failed the same check (1.6 eV off, no better than no change), and oxynitrides, the interface's own dipole and the other properties are unchecked.", "properties": {"barrier for holes": {"bar": "missed, with an error in a change of 0.63 eV, where 0.5 was allowed and predicting no change gives 1.03", "least_change_taken_as_resolved": "0.65 eV"}}, "failed": {"barrier for electrons": "an error in a change of 1.63 eV, against a bar of 0.50 and 1.60 for predicting no change"}}, "known_limit": "Against 12 measured cases on GaN and SiC, ten of this method's conduction edges were within about 0.8 eV, as often high as low. MgO's was about 3 eV too low, and that of an oxide of Al and Ti 1.5 eV too high. So a change in the barrier for electrons between insulators was no better than predicting none.", "caveats": ["By our own rule, a cell is partly crystallised if its cations' strongest Bragg peak is over half a perfect crystal's. Glassy ones have 0.15 to 0.4 of it, and some lie between.", "The hybrid's gaps of these glasses can miss those of real films by about 2 eV either way. Silica's is 9.9 eV against a measured 8.9 (Afanas'ev and Stesmans, 2000), and MgO's barriers on GaN are 2.3 eV for holes and 0.1 for electrons, against a measured 1.2 and 2.8 (Supardan and colleagues, 2019)."], "quench_ps": 15.0, "partly_crystallised": false, "density_g_cm3": 3.639, "optical_permittivity_zz": 2.663, "gap_ev": {"r2scan": 3.165, "hse06": 4.179, "dielectric_dependent_pbe0": 6.131, "dielectric_dependent_pbe0_with_vibrations": 6.193}, "cations": {"Ge": {"anions_around": 4.0, "median_bond_angstrom": 1.754}}, "largest_force_left_ev_angstrom": 0.041, "structure_from_learned_potential": {"lattice_angstrom": [[12.286, 0.0, 0.0], [0.0, 12.286, 0.0], [0.0, 0.0, 12.286]], "sites_fractional": [["N", 0.5544, 0.6035, 0.1943], ["O", 0.3229, 0.1975, 0.6594], ["N", 0.9027, 0.4223, 0.0601], ["O", 0.424, 0.385, 0.5619], ["O", 0.3453, 0.5185, 0.2454], ["O", 0.6449, 0.9202, 0.9612], ["O", 0.1351, 0.4507, 0.2899], ["Ge", 0.7028, 0.171, 0.4709], ["O", 0.5351, 0.4869, 0.3923], ["O", 0.3941, 0.9657, 0.6452], ["O", 0.7393, 0.5835, 0.0406], ["N", 0.7441, 0.6483, 0.3358], ["O", 0.3361, 0.8251, 0.252], ["O", 0.3424, 0.4983, 0.9404], ["Ge", 0.2994, 0.4223, 0.5066], ["O", 0.5081, 0.3617, 0.2032], ["Ge", 0.2918, 0.6965, 0.5472], ["Ge", 0.9373, 0.1932, 0.3583], ["O", 0.1968, 0.2393, 0.1925], ["O", 0.5402, 0.7004, 0.9686], ["O", 0.8639, 0.0964, 0.0304], ["Ge", 0.2183, 0.287, 0.6972], ["Ge", 0.1946, 0.1025, 0.1404], ["Ge", 0.7305, 0.8789, 0.8551], ["Ge", 0.9641, 0.1498, 0.1147], ["O", 0.7778, 0.4253, 0.2661], ["Ge", 0.6369, 0.7087, 0.2599], ["O", 0.2348, 0.0485, 0.7886], ["O", 0.7325, 0.7394, 0.8149], ["Ge", 0.4726, 0.7003, 0.8429], ["Ge", 0.024, 0.3688, 0.9979], ["Ge", 0.8496, 0.6679, 0.774], ["O", 0.9534, 0.0543, 0.3769], ["O", 0.4705, 0.916, 0.1038], ["O", 0.0232, 0.877, 0.5162], ["O", 0.0619, 0.2553, 0.389], ["Ge", 0.8229, 0.3444, 0.1609], ["O", 0.6019, 0.2685, 0.448], ["N", 0.133, 0.8418, 0.8753], ["O", 0.6961, 0.0463, 0.4004], ["Ge", 0.5249, 0.2206, 0.8657], ["O", 0.8305, 0.2283, 0.4444], ["Ge", 0.571, 0.3413, 0.0776], ["N", 0.5555, 0.4643, 0.9969], ["O", 0.8164, 0.451, 0.4804], ["Ge", 0.4838, 0.4912, 0.2591], ["O", 0.5252, 0.8032, 0.7612], ["O", 0.7573, 0.4053, 0.8777], ["O", 0.1702, 0.6755, 0.2788], ["Ge", 0.8636, 0.7229, 0.38], ["Ge", 0.8197, 0.5219, 0.3584], ["Ge", 0.6151, 0.9645, 0.3189], ["Ge", 0.2303, 0.5545, 0.3216], ["O", 0.1245, 0.907, 0.3082], ["O", 0.2213, 0.7182, 0.6676], ["O", 0.4925, 0.5693, 0.7873], ["O", 0.4288, 0.7387, 0.5675], ["Ge", 0.6123, 0.8951, 0.0929], ["O", 0.5984, 0.9016, 0.5628], ["O", 0.0937, 0.2126, 0.6943], ["Ge", 0.1736, 0.9766, 0.8943], ["Ge", 0.2178, 0.8016, 0.3251], ["O", 0.835, 0.7459, 0.5169], ["O", 0.0486, 0.2327, 0.0318], ["O", 0.5111, 0.2321, 0.0074], ["O", 0.2021, 0.3919, 0.6049], ["Ge", 0.7668, 0.4573, 0.6119], ["Ge", 0.0046, 0.9243, 0.3814], ["O", 0.2415, 0.7984, 0.4633], ["O", 0.4604, 0.1037, 0.8221], ["O", 0.8085, 0.3324, 0.671], ["O", 0.9423, 0.6005, 0.3638], ["O", 0.2236, 0.3517, 0.8242], ["Ge", 0.6976, 0.9824, 0.6291], ["O", 0.222, 0.0535, 0.0082], ["Ge", 0.2088, 0.7334, 0.8117], ["O", 0.1565, 0.5986, 0.8351], ["Ge", 0.4834, 0.853, 0.6342], ["N", 0.9002, 0.2305, 0.2178], ["O", 0.8076, 0.5716, 0.6791], ["Ge", 0.8965, 0.0389, 0.9043], ["O", 0.059, 0.0574, 0.164], ["O", 0.3398, 0.7357, 0.8701], ["O", 0.9066, 0.8413, 0.3163], ["O", 0.9034, 0.59, 0.882], ["O", 0.9994, 0.344, 0.8564], ["Ge", 0.3967, 0.9498, 0.2206], ["O", 0.2964, 0.0484, 0.2195], ["N", 0.8711, 0.908, 0.8703], ["Ge", 0.5964, 0.5982, 0.0507], ["O", 0.8356, 0.9506, 0.613], ["Ge", 0.3581, 0.0755, 0.7275], ["O", 0.4793, 0.0065, 0.3227], ["O", 0.6611, 0.2065, 0.8266], ["O", 0.4709, 0.3401, 0.8084], ["O", 0.9464, 0.7521, 0.7098], ["O", 0.6012, 0.8225, 0.3406], ["Ge", 0.823, 0.5028, 0.9614], ["Ge", 0.4665, 0.4633, 0.8795], ["Ge", 0.2121, 0.4812, 0.8902], ["Ge", 0.0179, 0.2099, 0.811], ["O", 0.6255, 0.4495, 0.6038], ["Ge", 0.5502, 0.3925, 0.498], ["O", 0.0391, 0.0766, 0.8743], ["N", 0.2763, 0.5649, 0.4673], ["O", 0.8735, 0.1754, 0.8138], ["O", 0.1348, 0.453, 0.0076], ["O", 0.67, 0.9852, 0.1883], ["O", 0.7056, 0.2976, 0.0966], ["Ge", 0.9134, 0.8326, 0.5967], ["Ge", 0.1696, 0.3128, 0.3125], ["O", 0.6681, 0.7684, 0.1314], ["O", 0.2838, 0.3287, 0.3975], ["Ge", 0.7723, 0.2874, 0.8001], ["O", 0.6665, 0.9697, 0.7647], ["O", 0.6878, 0.1229, 0.6038]]}, "structure_after_r2scan": {"lattice_angstrom": [[12.86, 0.238, 0.217], [0.238, 11.585, -0.153], [0.217, -0.153, 12.585]], "sites_fractional": [["N", 0.5622, 0.6114, 0.1912], ["O", 0.3297, 0.1954, 0.668], ["N", 0.8937, 0.4222, 0.0574], ["O", 0.4233, 0.3645, 0.5344], ["O", 0.3613, 0.5151, 0.2547], ["O", 0.6406, 0.9464, 0.9562], ["O", 0.1522, 0.466, 0.2957], ["Ge", 0.7062, 0.1738, 0.4654], ["O", 0.542, 0.502, 0.3895], ["O", 0.3947, 0.9547, 0.6487], ["O", 0.7295, 0.5823, 0.0324], ["N", 0.7558, 0.6636, 0.3106], ["O", 0.3599, 0.8432, 0.2917], ["O", 0.3379, 0.4783, 0.9651], ["Ge", 0.2966, 0.4111, 0.5106], ["O", 0.5248, 0.3563, 0.2046], ["Ge", 0.3003, 0.6935, 0.5573], ["Ge", 0.9296, 0.198, 0.3528], ["O", 0.1817, 0.2437, 0.2003], ["O", 0.5341, 0.7071, 0.97], ["O", 0.8815, 0.0806, 0.0277], ["Ge", 0.2238, 0.2858, 0.71], ["Ge", 0.1895, 0.1016, 0.1437], ["Ge", 0.7244, 0.8936, 0.8511], ["Ge", 0.9691, 0.1383, 0.1152], ["O", 0.7558, 0.4145, 0.262], ["Ge", 0.6453, 0.7219, 0.2456], ["O", 0.2449, 0.0557, 0.8005], ["O", 0.7262, 0.7425, 0.8279], ["Ge", 0.4664, 0.7036, 0.8508], ["Ge", 0.0207, 0.3719, 0.0058], ["Ge", 0.835, 0.666, 0.7714], ["O", 0.9489, 0.0516, 0.3737], ["O", 0.473, 0.92, 0.1099], ["O", 0.0163, 0.8766, 0.5211], ["O", 0.0394, 0.276, 0.3824], ["Ge", 0.8162, 0.3393, 0.1547], ["O", 0.609, 0.2732, 0.4335], ["N", 0.1311, 0.8446, 0.8767], ["O", 0.701, 0.0469, 0.3874], ["Ge", 0.5358, 0.201, 0.8684], ["O", 0.8274, 0.2338, 0.4435], ["Ge", 0.5797, 0.3298, 0.0768], ["N", 0.5507, 0.4585, 0.0008], ["O", 0.7772, 0.4636, 0.4742], ["Ge", 0.4965, 0.4965, 0.2591], ["O", 0.5251, 0.7904, 0.7582], ["O", 0.7539, 0.4007, 0.8746], ["O", 0.1966, 0.6946, 0.2942], ["Ge", 0.8816, 0.7108, 0.3572], ["Ge", 0.7988, 0.5181, 0.3492], ["Ge", 0.6116, 0.9902, 0.3039], ["Ge", 0.2494, 0.5612, 0.3297], ["O", 0.144, 0.9325, 0.3396], ["O", 0.2407, 0.7054, 0.6822], ["O", 0.4715, 0.56, 0.8027], ["O", 0.4342, 0.7225, 0.5664], ["Ge", 0.6093, 0.9137, 0.0848], ["O", 0.5954, 0.8876, 0.561], ["O", 0.1005, 0.2206, 0.6947], ["Ge", 0.1757, 0.9825, 0.8972], ["Ge", 0.2391, 0.8226, 0.3523], ["O", 0.8539, 0.725, 0.4938], ["O", 0.048, 0.2294, 0.0393], ["O", 0.5284, 0.2115, 0.0083], ["O", 0.2231, 0.4041, 0.629], ["Ge", 0.7393, 0.4611, 0.6069], ["Ge", 0.0166, 0.9226, 0.3884], ["O", 0.2477, 0.8093, 0.4883], ["O", 0.4667, 0.0851, 0.8235], ["O", 0.7881, 0.3302, 0.6611], ["O", 0.9297, 0.5638, 0.3424], ["O", 0.2221, 0.3366, 0.8418], ["Ge", 0.6879, 0.9749, 0.6208], ["O", 0.2162, 0.0617, 0.0099], ["Ge", 0.2177, 0.7333, 0.8212], ["O", 0.1728, 0.5942, 0.85], ["Ge", 0.4872, 0.8388, 0.6344], ["N", 0.8943, 0.2233, 0.214], ["O", 0.774, 0.5782, 0.6798], ["Ge", 0.9059, 0.038, 0.895], ["O", 0.0635, 0.0459, 0.1672], ["O", 0.3401, 0.7556, 0.8788], ["O", 0.9527, 0.8222, 0.3073], ["O", 0.8927, 0.5836, 0.871], ["O", 0.005, 0.354, 0.8658], ["Ge", 0.4045, 0.9646, 0.2276], ["O", 0.2935, 0.0491, 0.2123], ["N", 0.8599, 0.9156, 0.8428], ["Ge", 0.5932, 0.5999, 0.0468], ["O", 0.8189, 0.9396, 0.5938], ["Ge", 0.3648, 0.07, 0.7362], ["O", 0.4826, 0.0454, 0.3119], ["O", 0.667, 0.1927, 0.8224], ["O", 0.4724, 0.3247, 0.8205], ["O", 0.9289, 0.7391, 0.6969], ["O", 0.5952, 0.8416, 0.3223], ["Ge", 0.8183, 0.4983, 0.9561], ["Ge", 0.4581, 0.4526, 0.8965], ["Ge", 0.2153, 0.4717, 0.9125], ["Ge", 0.0201, 0.2179, 0.8061], ["O", 0.6044, 0.4509, 0.6027], ["Ge", 0.5462, 0.3983, 0.4886], ["O", 0.0414, 0.0783, 0.8672], ["N", 0.2809, 0.5617, 0.4725], ["O", 0.8818, 0.1828, 0.8068], ["O", 0.1273, 0.4553, 0.021], ["O", 0.6609, 0.0136, 0.1746], ["O", 0.7125, 0.2903, 0.0826], ["Ge", 0.9057, 0.8202, 0.5842], ["Ge", 0.1572, 0.3184, 0.322], ["O", 0.6705, 0.7816, 0.1182], ["O", 0.2544, 0.3085, 0.4167], ["Ge", 0.7673, 0.2815, 0.7896], ["O", 0.6563, 0.9673, 0.7539], ["O", 0.6785, 0.1229, 0.5925]]}, "run_times": ["r²SCAN and HSE06 on the channel's crystal in our DFT code (4 atoms): 11 s on 16 vCPUs (Intel Xeon).", "melt, quench and vibrations of the glass with PET-MAD, 6 runs (116 atoms): 1,190 to 2,680 s each on 4 vCPUs (AMD EPYC, Intel Xeon).", "r²SCAN relaxation of the glass in our DFT code, 6 runs (116 atoms): 173 to 667 s each on 16 vCPUs (AMD EPYC).", "levels of the glass in our DFT code, once with HSE06 and twice with dielectric-dependent PBE0, 6 runs (116 atoms): 464 to 934 s each on 16 vCPUs (AMD EPYC).", "melt and quench of the insulator on the channel with PET-MAD, 10 runs (299 atoms): 878 to 6,453 s each on 16 vCPUs (AMD EPYC, Intel Xeon).", "r²SCAN relaxation of the stack in our DFT code, 10 runs (389 atoms): 375 to 1,985 s each on 16 vCPUs (AMD EPYC, Intel Xeon)."]}